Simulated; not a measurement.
{"formula": "K2TlAl3F12", "space_group": "R-3m", "property": "refractive index and optical absorption", "method": {"name": "r²SCAN with spin–orbit coupling, by independent particles, with the shift that would give HSE06's gap without the coupling, and without excitons, local fields or phonons", "program": "dft", "known_error": "In our tests it missed 15 measured gaps of compounds of Tl, Pb or Bi by 0.4 eV on average, mostly too low, and eight refractive indices were 4% too high."}, "notes": ["Each transition is smeared by 0.1 eV, which limits how well an onset is placed.", "In our tests on five halides of Tl or Pb, HSE06's gap with the coupling was 0.4 to 1.0 eV narrower than the measured one.", "The remaining notes are on the crystal's structure and ground state.", "Without spin–orbit coupling, the gap in r²SCAN of a halide of Tl or Pb is typically about 10% too narrow.", "With spin–orbit coupling a gap in r²SCAN is usually too narrow, so it needn't be nearer the real one than the gap without."], "values": {"refractive_index_at_long_wavelengths": 1.47, "electronic_permittivity": 2.15, "refractive_index_at_589_nm": 1.48, "birefringence_at_long_wavelengths": 0.004, "birefringence_at_589_nm": 0.004, "abbe_number": 54, "onset_of_direct_absorption_at_1_per_μm_eV": 6.46, "onset_above_band_gap_eV": 0.1, "onset_of_direct_absorption_at_10_per_μm_eV": 6.46, "direct_absorption_at_589_nm_per_μm": 0, "efficiency_of_an_ideal_solar_cell_0.5_μm_thick_by_direct_absorption_percent": 0.0}, "structure": {"cell": {"a": 7.029, "c": 18.121}, "sites": [["K", "6c", 0, 0, 0.3718], ["Tl", "3a", 0, 0, 0], ["Al", "9d", 0.5, 0, 0.5], ["F", "18h", 0.1255, 0.8745, 0.1521], ["F", "18h", 0.1393, 0.8607, 0.7385]], "relaxed_in": "r²SCAN", "starting_structure": "a calculated one from the Alexandria database"}, "ground_state": {"method": "r²SCAN", "program": "dft", "energy_above_hull_meV_per_atom": 34, "magnetic_order": "none"}, "notes_on_the_results": {"notes": ["Every transition is moved up by 0.71 eV, which without the coupling would make the least direct gap 6.84 eV, as in HSE06. The coupling narrows r²SCAN's least direct gap by 0.38 eV, to 5.75 eV, which the shift makes 6.46 eV. It narrows r²SCAN's band gap by 0.38 eV, and the same change turns the 6.74 eV in HSE06 into 6.36 eV.", "Up to 13 eV, the mean ε₂, smoothed by 0.1 eV, has 5 peaks, of which the lowest in energy and the most prominent are 2.7 at 6.5 eV, 2.0 at 7.4 eV, 1.1 at 8.7 eV and 1.0 at 10.1 eV.", "Without the coupling, by the same functional and shift, absorption would reach 1 per μm at 6.84 eV, which is 0.10 eV above its band gap of 6.74 eV; the index at 589 nm would be 1.48; the Abbe number would be 58.6; a film's efficiency would be 0.0%."]}, "run_times": {"this_property": ["r²SCAN single point, 2 runs (18 atoms): 9 s (50 k-points) and 16 s (162 k-points) on 4 vCPUs (Intel Xeon).", "HSE06 single point with band energies (18 atoms, 25 k-points, bands at 3 k-points): 26 s on 16 vCPUs (Intel Xeon).", "r²SCAN+SOC single point with band energies (18 atoms, 50 k-points, with a search for the band edges over many further k-points): 14 s on 16 vCPUs (Intel Xeon).", "r²SCAN+SOC single point with independent-particle optics (18 atoms, 4×4×4 k-mesh, 16×16×16 k-mesh for the optics, 242 bands): 11 min on 16 vCPUs (Intel Xeon).", "r²SCAN single point with independent-particle optics (18 atoms, 4×4×4 k-mesh, 16×16×16 k-mesh for the optics, 121 bands): 99 s on 16 vCPUs (Intel Xeon).", "r²SCAN single point with independent-particle optics (18 atoms, 4×4×4 k-mesh, 121 bands, k·p interpolation between the k-points): 54 s on 4 vCPUs (Intel Xeon).", "Together these used 3.5 vCPU-hours."]}}